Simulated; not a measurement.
{"material": "amorphous Zr₆₀Ta₄₀", "family": "amorphous metals", "design": {"base": "Zr", "second": "Ta", "second_percent": 40, "third": null, "third_percent": 0, "fourth": null, "fourth_percent": 0}, "nominal_atomic_percent": {"Ta": 40.0, "Zr": 60.0}, "method": "One cell of this glass, which learned potentials quenched from the melt and DFT then relaxed. One cell's values scatter about the glass's. So fast a quench leaves more disorder than a real glass has, and the composition may really crystallise or unmix. VASP then calculated the cells in r²SCAN at one k-point, without spin. A cell counts as relaxed if no force is over 0.15 eV/Å. For the moduli, our DFT code relaxed the atoms of this cell further, to a tolerance of 0.01 eV/Å, in r²SCAN at one k-point, at VASP's volume and with spin treated as in VASP. Atoms moved by up to 0.42 Å, so the moduli are of a slightly different structure from the other values'. Our DFT code then relaxed the atoms again under each of six strains, at ±1%. A cell gives no moduli if an atom then moves by over 0.15 Å. One k-point is coarse for a metal, so a finer mesh could move the moduli either way. The moduli are Voigt's averages, an upper bound. Neighbours are counted within the mean of their solid-angle shells, and their means are over the atoms. The mean bond length averages each kind of bond's median. The formation energy is from the elements' crystals and molecules, whose runs had their own cutoff and k-meshes, with no correction.", "check_against_measurements": {"summary": "Against measurements on amorphous metals, this method's mean error, and its root-mean-square error in a change, were: density 3% high and 9% (31 cases); Young's modulus 9% low and 17% (58 cases, and 2 with no value). Over amorphous materials of all sorts, they were 1% high and 2% for 50 bond lengths, and 1% high and 13% for 53 coordination numbers. No formation energy or thermal conductivity was compared. Magnetisations were compared almost only for alloys rich in Fe, Co and Ni. The spins start parallel, so a dilute alloy can keep a moment here and really be no ferromagnet, as Co₄₅Y₅₅ did, with 0.12 T. Moduli for which DFT relaxed the atoms under strain, as here, weren't compared with measurements. In those that were, a learned potential proposed how the atoms shift, which relaxes them less fully, and so gives stiffer values. So this record's method is probably further below measured moduli, on average, than that comparison shows.", "properties": {"density": {"bar": "missed, with an error in a change of 9%, against a bar of 5.5% and 80% for predicting no change", "least_change_taken_as_resolved": "10%"}, "Young's modulus": {"bar": "unchecked", "least_change_taken_as_resolved": "22%"}}}, "atoms_in_the_cell": {"Ta": 40, "Zr": 60}, "density_g_per_cm3": 9.877, "youngs_modulus_gpa": 64.866, "mean_coordination": 12.36, "mean_bond_length_angstrom": 3.11, "formation_energy_ev_per_atom": 0.171, "bulk_modulus_gpa": 115.045, "shear_modulus_gpa": 23.067, "failures": [], "structure_from_the_learned_potential": {"cubic_cell_side_angstrom": 12.915, "positions_angstrom": {"Ta": [[11.691, 12.168, 3.671], [10.663, 8.379, 7.178], [9.155, 6.094, 7.191], [7.985, 3.421, 6.36], [7.809, 5.13, 11.655], [4.198, 8.629, 10.939], [2.583, 7.201, 12.838], [8.601, 1.119, 8.136], [5.484, 4.204, 2.654], [4.587, 9.306, 0.873], [6.751, 11.874, 7.493], [3.195, 3.533, 8.999], [9.935, 12.675, 10.791], [8.886, 2.426, 10.776], [9.001, 0.059, 3.284], [2.754, 4.688, 1.552], [4.293, 2.53, 0.632], [3.529, 8.112, 8.154], [1.109, 6.774, 2.342], [7.423, 0.911, 5.522], [5.388, 10.962, 11.874], [0.567, 8.106, 7.611], [9.451, 10.278, 3.673], [6.011, 0.635, 12.722], [2.535, 10.545, 12.235], [0.712, 1.317, 3.854], [0.002, 3.198, 6.653], [3.271, 2.262, 3.273], [10.334, 3.468, 7.939], [11.904, 10.804, 11.354], [2.762, 2.683, 6.102], [6.282, 7.194, 7.844], [4.956, 9.988, 6.696], [7.127, 3.206, 0.586], [9.208, 8.675, 1.549], [6.351, 9.632, 9.339], [11.996, 5.714, 7.949], [4.85, 7.554, 5.548], [2.759, 4.116, 11.675], [5.445, 2.846, 5.042]], "Zr": [[7.543, 4.381, 8.937], [6.998, 12.714, 10.25], [12.557, 6.631, 5.126], [1.96, 9.504, 2.01], [2.273, 0.877, 8.204], [8.848, 0.893, 0.393], [10.484, 4.553, 5.012], [0.137, 0.052, 6.278], [11.676, 1.586, 11.985], [11.955, 9.091, 2.713], [2.178, 8.28, 5.034], [12.809, 8.45, 12.854], [9.742, 11.792, 6.16], [11.517, 0.964, 8.694], [11.503, 8.061, 9.968], [12.129, 10.792, 8.417], [7.179, 11.072, 1.368], [8.491, 7.496, 9.675], [0.473, 3.993, 3.534], [6.85, 11.293, 4.537], [6.86, 8.435, 3.108], [9.621, 7.499, 4.392], [10.051, 3.904, 0.355], [3.658, 12.377, 1.439], [1.382, 9.395, 10.092], [6.882, 8.126, 12.47], [0.88, 12.614, 10.499], [10.473, 11.398, 0.989], [6.068, 1.007, 2.732], [4.943, 4.836, 7.157], [4.22, 7.088, 2.629], [3.236, 5.136, 4.494], [5.661, 3.03, 10.866], [4.233, 0.03, 5.534], [7.809, 9.026, 6.433], [11.291, 1.842, 2.241], [1.744, 11.638, 4.054], [4.346, 10.15, 3.755], [4.845, 5.979, 10.063], [10.034, 7.023, 12.432], [1.51, 6.32, 10.08], [11.209, 5.987, 2.271], [10.6, 4.932, 10.406], [0.424, 12.113, 0.914], [8.322, 3.082, 3.349], [3.425, 0.938, 11.234], [6.956, 5.738, 4.912], [5.508, 1.738, 7.878], [1.329, 2.155, 0.753], [5.18, 5.612, 0.066], [9.172, 10.654, 8.855], [0.144, 5.109, 12.797], [8.86, 10.117, 11.655], [10.556, 1.69, 5.434], [3.992, 11.35, 9.284], [12.294, 9.888, 5.446], [1.909, 5.521, 7.118], [0.437, 3.303, 9.801], [7.954, 5.877, 1.766], [2.08, 10.671, 7.058]]}}, "structure_relaxed_by_dft": {"cubic_cell_side_angstrom": 12.881, "positions_angstrom": {"Ta": [[11.764, 12.163, 3.775], [10.648, 8.441, 7.054], [9.224, 6.068, 7.083], [8.005, 3.381, 6.321], [7.733, 5.048, 11.589], [4.06, 8.629, 10.933], [2.571, 7.142, 12.832], [8.647, 0.978, 8.086], [5.455, 4.22, 2.69], [4.606, 9.333, 0.923], [6.768, 11.716, 7.488], [3.225, 3.779, 9.015], [9.855, 12.602, 10.959], [8.623, 2.285, 10.771], [9.051, 0.08, 3.309], [2.71, 4.698, 1.575], [4.253, 2.497, 0.676], [3.474, 8.128, 8.141], [1.08, 6.834, 2.36], [7.448, 0.854, 5.516], [5.325, 10.91, 11.847], [0.547, 8.078, 7.621], [9.466, 10.245, 3.631], [6.0, 0.6, 12.647], [2.529, 10.77, 12.163], [0.716, 1.407, 3.932], [0.084, 3.332, 6.531], [3.258, 2.229, 3.258], [10.376, 3.422, 7.79], [11.778, 10.731, 11.348], [2.759, 2.553, 6.028], [6.238, 7.147, 7.769], [4.858, 9.933, 6.597], [7.057, 3.162, 0.575], [9.228, 8.682, 1.477], [6.216, 9.476, 9.285], [11.999, 5.666, 8.062], [4.813, 7.461, 5.477], [2.679, 4.048, 11.652], [5.473, 2.794, 5.031]], "Zr": [[7.475, 4.323, 8.903], [6.92, 12.57, 10.194], [12.479, 6.576, 5.202], [1.959, 9.587, 1.958], [2.51, 1.065, 8.293], [8.743, 0.917, 0.53], [10.436, 4.519, 4.911], [0.253, 0.278, 6.432], [11.672, 1.659, 11.888], [11.956, 9.148, 2.709], [2.246, 8.332, 5.048], [12.732, 8.376, 12.831], [9.757, 11.642, 6.176], [11.38, 0.939, 8.852], [11.479, 8.024, 9.933], [12.036, 10.747, 8.355], [7.194, 11.033, 1.391], [8.493, 7.34, 9.598], [0.355, 4.068, 3.399], [6.911, 11.193, 4.539], [6.857, 8.378, 3.051], [9.615, 7.512, 4.389], [10.033, 3.916, 0.335], [3.608, 12.414, 1.52], [1.302, 9.388, 10.109], [6.749, 8.064, 12.359], [0.842, 12.588, 10.341], [10.489, 11.493, 1.07], [6.07, 0.973, 2.737], [5.004, 4.762, 7.071], [4.2, 7.083, 2.573], [3.14, 5.035, 4.486], [5.526, 2.946, 10.815], [4.341, 0.018, 5.586], [7.757, 8.996, 6.43], [11.289, 1.804, 2.2], [1.887, 11.666, 4.174], [4.459, 10.184, 3.657], [4.885, 6.049, 10.029], [9.961, 7.008, 12.33], [1.482, 6.364, 10.089], [11.143, 6.08, 2.176], [10.51, 4.677, 10.358], [0.474, 12.177, 0.82], [8.32, 3.063, 3.289], [3.284, 0.878, 11.375], [7.015, 5.737, 4.879], [5.64, 1.702, 7.844], [1.258, 2.239, 0.757], [5.111, 5.513, 0.047], [9.096, 10.507, 8.919], [0.09, 5.146, 12.691], [8.776, 10.054, 11.692], [10.566, 1.632, 5.372], [3.966, 11.34, 9.273], [12.491, 9.841, 5.393], [1.968, 5.636, 7.045], [0.512, 3.185, 9.671], [7.946, 5.859, 1.743], [2.037, 10.77, 7.141]]}}, "run_times": ["tight r²SCAN relaxation in our DFT code, 6 runs (100 atoms): 70 to 132 s each on 16 vCPUs (AMD EPYC, Intel Xeon).", "r²SCAN relaxations in our DFT code at a strain of each sign, 33 runs (100 atoms): 83 to 384 s each on 16 vCPUs (AMD EPYC, Intel Xeon)."]}